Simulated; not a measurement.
{"formula": "Ra2Cu2NpSe5", "space_group": "C2/m", "property": "electric field gradients and quadrupole couplings", "method": {"name": "r²SCAN+rVV10", "program": "dft", "known_error": "In our tests on 74 crystals, none a known magnet or with a U, 83 quadrupole couplings lay typically 10% from the measured ones, but small ones can be far off, and in four salts with nearly degenerate d orbitals Fe's Mössbauer splittings were mostly 1.6 to 3 times too large."}, "notes": ["The gradients are for atoms at rest. Vzz is the tensor's principal value of largest size. A coupling is the size of eQVzz/h, for the isotope's tabulated quadrupole moment Q (Stone, IAEA, INDC(NDS)-0833, 2021). A site's number counts its element's sites in the structure's order.", "Spin–orbit coupling is left out, which can move the gradients at and beside Np. In our tests it moved some heavy elements' by next to nothing, and Bi's in Bi₂Se₃ by over half.", "We haven't compared a gradient at Ra with measurement, so the known error doesn't cover it.", "The gradients are those of the magnetic state, whose order, uneven filling of the orbitals or slight distortion can give a site a gradient or an asymmetry that the structure's symmetry forbids. Where it makes a site's atoms differ, the largest is given. An NQR line leaves out the hyperfine field of that order, which would split it.", "The remaining notes are on the crystal's structure and ground state.", "Nearly all the compounds of Ra from which the hull is built are copies of like elements' compounds, so a missing competing phase is likelier than usual.", "A partly filled 5f shell has several states in r²SCAN, and a calculation can end in one that is up to 0.1 eV per atom above the lowest, with another gap and another ranking of the magnetic orders.", "The ground state's moments on neptunium are the spins alone, without the orbital moments that spin–orbit coupling brings. The real moments on neptunium, and their order, may be quite different, or they may vanish.", "r²SCAN puts the filled 5f levels of neptunium too high and the empty ones too low, so the real gap may be much wider than r²SCAN's.", "r²SCAN+rVV10 can choose the wrong magnetic order, or give one to a crystal that really has none."], "caution": "Some of these results are doubtful; see the notes after them.", "structure": {"cell": {"a": 14.372, "b": 4.259, "c": 9.731, "beta": 115.62}, "sites": [["Ra", "4i", 0.1775, 0, 0.7003], ["Cu", "4i", 0.4506, 0, 0.7097], ["Np", "2a", 0, 0, 0], ["Se", "2d", 0, 0.5, 0.5], ["Se", "4i", 0.1415, 0, 0.3083], ["Se", "4i", 0.3868, 0, 0.0608]], "relaxed_in": "r²SCAN+rVV10", "starting_structure": "a guess, made by putting other elements into another crystal's structure, with its cell estimated from like compounds, by learned potentials and a fit to DFT's volumes"}, "values": {"sites": {"Ra": {"Vzz_1e21_V_per_m2": -12.8, "asymmetry": 0.47}, "Cu": {"Vzz_1e21_V_per_m2": 1.6, "asymmetry": 0.34, "Vzz_axis": "towards a neighbouring Se", "isotope": "63Cu", "quadrupole_coupling_size_MHz": 8.49, "highest_NQR_line_MHz": 4.32}, "Np": {"Vzz_1e21_V_per_m2": null}, "Se1": {"Vzz_1e21_V_per_m2": 17.4, "asymmetry": 0.36}, "Se2": {"Vzz_1e21_V_per_m2": 10.7, "asymmetry": 0.44}, "Se3": {"Vzz_1e21_V_per_m2": 7.07, "asymmetry": 0.2}}}, "ground_state": {"method": "r²SCAN+rVV10", "program": "dft", "energy_above_hull_meV_per_atom": 0, "magnetic_order": "antiferromagnetic"}, "notes_on_the_results": {"notes": ["In 10²¹ V/m², Vzz comes out as +11.6 (asymmetry 0.83) at Np. That isn't given as a value, since the f shell may be partly filled, and this calculation can't be relied on for which of its orbitals are filled.", "By Löwdin's projections, Cu's d orbitals hold 9.77 electrons, and dxy + dx²−y² − (dxz + dyz)/2 − dz² is +0.02, with z along the axis of Vzz. These counts move charge from anions to cations, so they compare only between sites with like neighbours, and to about 0.03 electron. A positive imbalance makes Vzz more positive, but uneven p orbitals, which aren't counted, often outweigh it.", "Where the asymmetry is near 1, Vzz's sign and axis say little.", "The remaining notes are on the crystal's structure and ground state.", "The ground state's band edges weren't searched for again with spin–orbit coupling, so its gap with that may be too wide."]}, "run_times": {"this_property": ["r²SCAN+rVV10 single point with electric field gradients (20 atoms, 96 k-points, spin-polarised): 13 min on 32 vCPUs (AMD EPYC).", "r²SCAN+rVV10 single point (20 atoms, 96 k-points, spin-polarised): 8.1 min on 32 vCPUs (Intel Xeon).", "Together these used 11 vCPU-hours."]}}